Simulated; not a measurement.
{"formula": "ScTi2VO6", "space_group": "P1", "property": "band gap", "method": {"name": "HSE06, without phonons or spin–orbit coupling", "program": "dft", "known_error": "In our tests on seven magnetic oxides of Ti or V, HSE06's gap was 0.9 to 2.2 eV wider than the measured one."}, "notes": ["Whether the gap is direct is judged in the zone of the magnetic cell, which is twice as large as the crystal's primitive cell and folds its bands.", "HSE06 can hold up moments and open a false gap in a compound that is really a metal, as many with one d electron or a mixed valence are.", "The remaining notes are on the crystal's structure and ground state.", "r²SCAN+U can choose the wrong magnetic order, or give one to a crystal that really has none.", "With a U, an order of the d orbitals can distort a crystal far more than it really does."], "caution": "The crystal's structure or ground state is in some doubt; see the notes after the results.", "values": {"band_gap_eV": 1.71, "gap_type": "indirect", "least_direct_gap_eV": 1.85, "sizes_of_the_largest_moments_within_atomic_spheres_μB": {"V": 2.1, "Ti": 0.65}}, "structure": {"cell": {"a": 5.166, "b": 5.179, "c": 5.53, "alpha": 90.71, "beta": 117.22, "gamma": 119.69}, "sites": [["Sc", "1a", 0, 0, 0], ["Ti", "1a", 0.5776, 0.2913, 0.8607], ["Ti", "1a", 0.5817, 0.7907, 0.3739], ["V", "1a", 0.9848, 0.4976, 0.4704], ["O", "1a", 0.0794, 0.6809, 0.1611], ["O", "1a", 0.1118, 0.9306, 0.6773], ["O", "1a", 0.4867, 0.413, 0.1723], ["O", "1a", 0.4943, 0.5755, 0.6814], ["O", "1a", 0.7537, 0.1814, 0.6718], ["O", "1a", 0.7617, 0.0898, 0.164]], "relaxed_in": "r²SCAN+U (U = 1.4 eV on Ti and 1 eV on V)", "starting_structure": "a calculated one from the Alexandria database"}, "ground_state": {"method": "r²SCAN+U", "program": "dft", "energy_above_hull_meV_per_atom": 26, "band_gap_eV": 0.96, "magnetic_order": "antiferromagnetic"}, "notes_on_the_results": {"notes": ["The remaining notes are on the crystal's structure and ground state.", "The crystal's relaxation began in space group R3 with 10 atoms in the primitive cell, and didn't keep that symmetry."]}, "run_times": {"this_property": ["HSE06 single point with band energies (20 atoms, 32 k-points, bands at 4 k-points, spin-polarised): 2.5 min on 16 vCPUs (AMD EPYC)."]}}